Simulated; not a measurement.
{"subject": "In₂O₃ with Bi on 6.25% of the In sites (1.9×10²¹ cm⁻³)", "series": ["Dopants on 6.25% of the In sites of In₂O₃ (1.9×10²¹ cm⁻³)", "Bi on In in In₂O₃"], "host": {"name": "In₂O₃", "space_group": "Ia-3", "conventional_vectors_ang": {"a": [0.0, 0.0, -10.157], "b": [0.0, 10.157, 0.0], "c": [10.157, 0.0, 0.0]}, "about": "Its lattice was relaxed beforehand in our DFT code, with r²SCAN.", "conduction_edge_at": "Γ", "valence_edge_at": "0.19 of the way from Γ to H"}, "cell": {"about": "One neutral dopant in a periodic cell with the undoped lattice, so the dopants form an ordered array, all of them substitutional, with no pairs, clusters or compensating defects. It doesn't show whether so much can be dissolved, or how much of it would be active in a real sample. In particular, one neutral dopant can't form a negative DX centre by taking another's electron.", "formula": "In15O24Bi", "nearest_dopants_apart_ang": 8.8, "vectors_ang": [[-5.078, 5.078, 5.078], [5.078, -5.078, 5.078], [5.078, 5.078, -5.078]]}, "structure": {"method": "r²SCAN in VASP 6.6.1 (our patched build), on a k-mesh of 3×3×3, through Γ, with our own optimiser. PBEsol first relaxed 12 starts with no symmetry in a cell of 80 atoms: the dopant on each of the 2 distinct sites, and on the best one or two, with its neighbours moved out or in, with a bond broken in either of two ways, and shaken. r²SCAN then relaxed the lowest few there, each with the symmetry that it nearly had, and the best once more with no symmetry and a bond stretched. That search was repeated in a cell of 40 atoms, where free electrons cost more, and its best form, if new, was tried too. The lowest, and up to five others that might be lower at this concentration, were then relaxed in this cell. A form with less symmetry is taken only if it's lower by about 0.03 eV. In r²SCAN, a dopant whose valence differs from the replaced atom's began with a moment, and unless one is given lost it, or was lower without it. A hybrid's own relaxation, which wasn't run, might trap a carrier that this leaves free.", "known_error": "The search can miss a lower form for a dopant with two or more spare electrons. ", "site": "In 8b, beside 6 O", "point_group": "-3", "keeps_the_site's_symmetry": true, "dopant's_move_ang": 0.0, "bonds_ang": ["O 2.324", "O 2.324", "O 2.324", "O 2.324", "O 2.324", "O 2.324"], "the_replaced_atom's_bonds_ang": ["O 2.183", "O 2.183", "O 2.183", "O 2.183", "O 2.183", "O 2.183"], "atoms_near_the_dopant_ang": ["Bi 0.000 0.000 0.000", "O 1.076 -1.522 -1.389", "O -1.076 1.522 1.389", "O -1.389 1.076 -1.522", "O 1.389 -1.076 1.522", "O -1.522 -1.389 1.076", "O 1.522 1.389 -1.076", "In 2.232 -0.038 -2.577", "In -2.231 0.038 2.577", "In -2.577 2.232 -0.038", "In 2.577 -2.231 0.038", "In -0.038 -2.577 2.231", "In 0.038 2.577 -2.232", "In 2.898 0.003 2.563", "In -2.898 -0.003 -2.563", "In 2.563 2.898 0.003", "In -2.563 -2.898 -0.003", "In 0.003 2.563 2.898", "In -0.003 -2.563 -2.898", "O -0.976 -3.629 -1.329", "O 0.976 3.629 1.329", "O -1.329 -0.976 -3.629", "O 1.330 0.976 3.629", "O -3.629 -1.329 -0.976", "O 3.629 1.329 0.976", "O 0.967 1.408 -3.757", "O -0.967 -1.408 3.756", "O -3.756 0.967 1.408", "O 3.756 -0.967 -1.408", "O 1.408 -3.757 0.967", "O -1.408 3.756 -0.967"], "other_forms": [{"energy_over_it_eV": 0.01, "site": "In 24d, beside 6 O", "point_group": "2", "keeps_the_site's_symmetry": true, "dopant's_move_ang": 0.02, "bonds_ang": ["O 2.255", "O 2.255", "O 2.330", "O 2.330", "O 2.363", "O 2.363"]}], "notes": ["Another site or form lies close, and the other methods might prefer it."]}, "lattice_strain": {"method": "r²SCAN in VASP 6.6.1 (our patched build): the doped cell's stress, less the undoped cell's and corrected for the plane waves' cutoff and the forces left on its atoms, over the host's stiffness. This is the strain that would free the cell, to first order, averaged over the dopant's orientations. It includes the free carriers' own effect. The bands below are at the undoped lattice, and the gap's further change is the undoped host's under this strain, in r²SCAN.", "known_error": "Against measured lattices, for 17 dopants in Si, Ge, diamond, GaAs, GaSb and two oxides, the median error in the strain over the dopants' density was 0.25 Å³, or 9%, with every sign right, which passed our check. In those oxides, Nb's in SrTiO₃ was 1% too large, and Sn's in In₂O₃ 37% too small. It has no layered host.", "mean_linear_strain_percent": 0.596, "linear_strain_over_the_dopants'_density_ang3": 3.12, "gap's_further_change_eV": -0.101}, "bands": {"method": "Each method is a self-consistent run in VASP 6.6.1 (our patched build) on the structure above, with a Gaussian smearing of 0.08 eV and no spin–orbit coupling. Our own script unfolds its orbitals by projecting them on the host's Bloch states. A doped cell's band edge is where most of the weight of the host's edge state has gone, so the dopant's own states may lie in the gap beyond it. Where the dopant splits degenerate states, an edge or valley is the mean of those that fold onto one k-point of the cell. Changes are from the same cell with no dopant, and an edge's own shift is against the mean potential at the cores of the host's atoms beyond the dopant's neighbours. A share on an atom is that of the weight within all the atoms' spheres. Carriers count as free where over half of their orbital (or 35%, if that gives a whole number of them) lies on the host's few states nearest the edge, or nearly all on its nearest dozen, and the edge itself holds some. Two filled orbitals that share one such state evenly count as one. The plane waves reach 430 eV, with the PAW files Bi_d_GW, In_d_GW and O_GW. Levels are from the doped cell's valence edge, and their ranges are over the k-points that were run. The dopant's own are the states with over a quarter of their weight on it, within the energies that were looked at. For these levels, an edge that isn't well defined is taken as the undoped cell's, aligned by the potential at the cores, or, in a cell with no free carriers or partly filled band, as its lowest empty level, if that is higher.", "known_error": "Which of a dopant's carriers are bound, and its own levels, weren't checked against measurements, and one dopant in a cell can't be a mixture of charge states. Mo on 6.25% of In₂O₃'s In sites has no free electrons here in HSE06, though measured Mo-doped films have 2 to 5×10²⁰ cm⁻³. In our tests on F in ZnO and Al in Si, a cutoff of 620 eV with finer grids moved the meta-GGAs' change of gap, Fermi level and mass by at most 1%. For Al in 54 atoms of Si, a finer k-mesh moved HSE06's by 3%, 1% and under 1%. The array's shape matters. For 147 dopants in two shapes of cell, scaled to one concentration, r²SCAN's change of gap differed by a median of 0.012 eV (28% of it), and for one in ten by over 0.04 eV, or more than its own size. ", "HSE06, a screened hybrid": {"k_mesh": "2×2×2, shifted off Γ", "spin": "It was run without spin.", "outcome": "It gives no free carriers.", "undoped_gap_eV": 2.587, "conduction_edge": {"note": "It isn't well defined, since the dopant spreads its weight over levels that lie well apart.", "split_between": [{"shift_eV": -1.831, "weight_percent": 40}, {"shift_eV": 0.76, "weight_percent": 58}]}, "valence_edge": {"shift_eV": -0.058, "weight_kept_percent": 95, "on_the_dopant_percent": 0.3, "split_between": [{"shift_eV": -0.094, "weight_percent": 54}, {"shift_eV": -0.006, "weight_percent": 40}]}, "gap_between_the_cell's_filled_and_empty_bands_at_the_k_points_run_eV": 2.118, "conduction_band_at_the_level_that_one_electron_for_each_dopant_would_reach": {"slope_over_the_undoped_band's": 0.87, "with_only_the_seven_nearest_put_down_to_the_array": 0.86, "with_the_array's_own_slowing": 0.74, "weight_kept_percent": 81, "on_the_dopant_percent": 4.0, "mostly_in_its_shell": "p", "on_the_replaced_atom_when_undoped_percent": 3.4}, "impurity_bands_in_the_gap": [{"range_at_its_few_k_points_eV": [0.81, 1.29], "on_the_dopant_percent": 27, "on_its_neighbours_percent": 59, "can_hold_electrons": 2}], "dopant's_own_levels": [{"shell": "s", "range_at_its_few_k_points_eV": [1.2, 1.29], "on_the_dopant_percent": 27}, {"shell": "p", "range_at_its_few_k_points_eV": [5.72, 5.72], "on_the_dopant_percent": 34}], "energies_looked_at_eV": [-1.1, 6.9], "notes": ["Its k-mesh is too coarse to give a wide band's mean level or filling, and may part one such band into several entries."]}, "r²SCAN, a meta-GGA": {"k_mesh": "5×5×5, through Γ", "spin": "It was run without spin.", "outcome": "It gives no free carriers.", "undoped_gap_eV": 1.647, "conduction_edge": {"note": "It isn't well defined, since the dopant spreads its weight over levels that lie well apart.", "split_between": [{"shift_eV": -1.195, "weight_percent": 49}, {"shift_eV": 0.84, "weight_percent": 48}]}, "valence_edge": {"shift_eV": -0.054, "weight_kept_percent": 94, "on_the_dopant_percent": 0.4, "split_between": [{"shift_eV": -0.086, "weight_percent": 54}, {"shift_eV": -0.007, "weight_percent": 40}]}, "gap_between_the_cell's_filled_and_empty_bands_at_the_k_points_run_eV": 1.456, "impurity_bands_in_the_gap": [{"mean_eV": 0.99, "range_eV": [0.51, 1.09], "filled_percent": 100, "on_the_dopant_percent": 24, "on_its_neighbours_percent": 60, "can_hold_electrons": 2}], "energies_looked_at_eV": [-1.1, 6.0]}, "TASK, a meta-GGA made for band gaps": {"k_mesh": "5×5×5, through Γ", "spin": "It was run without spin.", "outcome": "It gives no free carriers.", "undoped_gap_eV": 2.665, "conduction_edge": {"note": "It isn't well defined, since the dopant spreads its weight over levels that lie well apart.", "split_between": [{"shift_eV": -1.958, "weight_percent": 33}, {"shift_eV": 0.634, "weight_percent": 64}]}, "valence_edge": {"shift_eV": -0.051, "weight_kept_percent": 95, "on_the_dopant_percent": 0.4, "split_between": [{"shift_eV": -0.087, "weight_percent": 55}, {"shift_eV": 0.002, "weight_percent": 39}]}, "gap_between_the_cell's_filled_and_empty_bands_at_the_k_points_run_eV": 2.21, "conduction_band_at_the_level_that_one_electron_for_each_dopant_would_reach": {"slope_over_the_undoped_band's": 0.88, "with_only_the_seven_nearest_put_down_to_the_array": 0.88, "with_the_array's_own_slowing": 0.77, "weight_kept_percent": 83, "on_the_dopant_percent": 3.7, "mostly_in_its_shell": "p", "on_the_replaced_atom_when_undoped_percent": 3.4}, "impurity_bands_in_the_gap": [{"mean_eV": 1.07, "range_eV": [0.76, 1.14], "filled_percent": 100, "on_the_dopant_percent": 25, "on_its_neighbours_percent": 62, "can_hold_electrons": 2}], "dopant's_own_levels": [{"shell": "p", "lies": "in the conduction band", "mean_eV": 5.72, "range_eV": [5.54, 6.06], "filled_percent": 0, "on_the_dopant_percent": 41}], "energies_looked_at_eV": [-1.1, 6.9]}, "LAK, a meta-GGA made for gaps and bonding": {"k_mesh": "5×5×5, through Γ", "spin": "It was run without spin.", "outcome": "It gives no free carriers.", "undoped_gap_eV": 1.915, "conduction_edge": {"note": "It isn't well defined, since the dopant spreads its weight over levels that lie well apart.", "split_between": [{"shift_eV": -1.377, "weight_percent": 44}, {"shift_eV": 0.791, "weight_percent": 53}]}, "valence_edge": {"shift_eV": -0.053, "weight_kept_percent": 94, "on_the_dopant_percent": 0.4, "split_between": [{"shift_eV": -0.086, "weight_percent": 54}, {"shift_eV": -0.007, "weight_percent": 40}]}, "gap_between_the_cell's_filled_and_empty_bands_at_the_k_points_run_eV": 1.651, "conduction_band_at_the_level_that_one_electron_for_each_dopant_would_reach": {"slope_over_the_undoped_band's": 0.86, "with_only_the_seven_nearest_put_down_to_the_array": 0.86, "with_the_array's_own_slowing": 0.74, "weight_kept_percent": 80, "on_the_dopant_percent": 4.0, "mostly_in_its_shell": "p", "on_the_replaced_atom_when_undoped_percent": 3.5}, "impurity_bands_in_the_gap": [{"mean_eV": 1.02, "range_eV": [0.59, 1.11], "filled_percent": 100, "on_the_dopant_percent": 24, "on_its_neighbours_percent": 60, "can_hold_electrons": 2}], "energies_looked_at_eV": [-1.1, 6.3]}, "agreement": "The methods agree on the number of free carriers."}, "run_times": ["PBEsol relaxation of a doped cell in VASP, 24 runs (40 to 80 atoms): 103 to 1,033 s each on 8 vCPUs (AMD EPYC, Intel Xeon).", "r²SCAN relaxation of a doped cell in VASP, 6 runs (40 to 80 atoms): 747 to 5,485 s each on 32 vCPUs (AMD EPYC, Intel Xeon).", "r²SCAN relaxation of a doped cell in VASP, 5 runs (40 atoms): 607 to 3,361 s each on 16 vCPUs (AMD EPYC, Intel Xeon).", "r²SCAN bands of the doped cell in VASP (40 atoms): 1,311 s on 16 vCPUs (AMD EPYC).", "r²SCAN stress of the doped cell in VASP (40 atoms): 1,376 s on 16 vCPUs (AMD EPYC).", "r²SCAN stress of the undoped cell in VASP (40 atoms): 1,062 s on 16 vCPUs (AMD EPYC).", "r²SCAN bands of the undoped cell in VASP (40 atoms): 508 s on 32 vCPUs (AMD EPYC).", "TASK bands of the doped cell in VASP (40 atoms): 1,483 s on 16 vCPUs (AMD EPYC).", "TASK bands of the undoped cell in VASP (40 atoms): 788 s on 16 vCPUs (AMD EPYC).", "LAK bands of the doped cell in VASP (40 atoms): 1,357 s on 16 vCPUs (AMD EPYC).", "LAK bands of the undoped cell in VASP (40 atoms): 787 s on 16 vCPUs (AMD EPYC).", "HSE06 bands of the doped cell in VASP (40 atoms): 1,568 s on 32 vCPUs (AMD EPYC).", "HSE06 bands of the undoped cell in VASP (40 atoms): 1,181 s on 32 vCPUs (AMD EPYC)."]}